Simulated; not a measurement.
{"formula": "ScMgGe2", "space_group": "P4/mmm", "property": "Bader charges", "method": {"name": "r²SCAN, with Bader's analysis of the density", "program": "our DFT code", "known_error": "In our tests on over 100 crystals, our DFT code's and VASP's mean charges of an element differed by 0.01 e in the median, and by about 0.3 e at most, in perchlorates, where our DFT code's match a calculation with all the electrons."}, "notes": ["A Bader charge is not an oxidation state: in a salt it's usually smaller, and in an alloy it also counts how the atoms share the space.", "Our own script averages the atoms' charges, and gives any maximum of the density on a bond between two like atoms of a non-metal or metalloid to those atoms.", "Electrons between the atoms, as in an electride, count as an atom's unless the density has a maximum there."], "values": {"mean_charges_e": {"Sc": 1.44, "Mg": 1.53, "Ge": -1.48}, "mean_basin_volumes_Å3": {"Sc": 11.9, "Mg": 6.4, "Ge": 27.7}}, "structure": {"cell": {"a": 4.357, "c": 3.879}, "sites": [["Sc", "1a", 0, 0, 0], ["Mg", "1c", 0.5, 0.5, 0], ["Ge", "2e", 0, 0.5, 0.5]], "relaxed_in": "r²SCAN", "starting_structure": "a calculated one from the Alexandria database"}, "ground_state": {"method": "r²SCAN", "program": "our DFT code", "energy_above_hull_meV_per_atom": 150, "magnetic_order": "none"}, "run_times": {"this_property": ["Our DFT code, r²SCAN single point with Bader charges (4 atoms, 2,816 k-points): 19 s on 4 vCPUs (AMD EPYC)."]}}